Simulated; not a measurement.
{"formula": "Rb5CrCl8", "space_group": "Cmmm", "property": "effective masses", "method": {"name": "r²SCAN+U+rVV10 without spin–orbit coupling or phonons, as the bare bands' conductivity masses, averaged over each edge's carriers at 300 K", "program": "The DFT code and BoltzTraP2 26.3.1"}, "notes": ["A carrier's mass is the harmonic mean over directions.", "The distance to the next band is the least at one k-point, among the states within 0.1 eV of the edge.", "A density-of-states mass is that of one band with both spins which would hold as many carriers.", "The moments are held in their order, which a real crystal may have lost at 300 K. Another order, even of nearly the same energy, can halve or double a heavy mass.", "Values are capped at 50 mₑ. A heavier mass is only rough, and the interpolation's noise can make it far too light.", "These masses can depend strongly on the U, and with the same U two codes differed by a quarter in one of our tests. Real carriers in such a crystal may hop as small polarons, which are left out.", "Coordinates of k are in the reciprocal axes of the conventional cell.", "The remaining notes are on the crystal's structure and ground state.", "In our tests on five chlorides and bromides, the gap in r²SCAN with a U was up to 1.5 eV too narrow.", "r²SCAN+U+rVV10 can choose the wrong magnetic order, or give one to a crystal that really has none."], "caution": "Some of these results are doubtful; see the notes after them.", "structure": {"cell": {"a": 9.175, "b": 12.615, "c": 9}, "sites": [["Rb", "2a", 0, 0, 0], ["Rb", "8m", 0.25, 0.25, 0.2522], ["Cr", "2d", 0, 0, 0.5], ["Cl", "4i", 0, 0.2533, 0], ["Cl", "4j", 0, 0.1898, 0.5], ["Cl", "8o", 0.1837, 0, 0.3141]], "relaxed_in": "r²SCAN+U+rVV10 (U = 1 eV on Cr)", "starting_structure": "a guess, made by putting other elements into another crystal's structure, and relaxing or resizing it with learned potentials"}, "values": {"electron_mass_mₑ": "over 50", "electron_masses_by_direction_mₑ": {"along c": "over 50", "along b": "over 50", "along a": "over 50"}, "electron_density_of_states_mass_mₑ": 9.6, "effective_density_of_conduction_states_at_300_K_per_cm3": 7.4e+20, "conduction_bottom_at": "zone-boundary point k = (0, 1, 0)", "distance_to_the_next_conduction_band_of_its_spin_eV": 0.08, "distance_to_the_conduction_bottom_of_the_other_spin_eV": 1.43, "hole_mass_mₑ": 11, "hole_masses_by_direction_mₑ": {"along c": 4.3, "along b": "over 50", "along a": "over 50"}, "hole_density_of_states_mass_mₑ": 9.2, "effective_density_of_valence_states_at_300_K_per_cm3": 7e+20, "valence_top_at": "zone-boundary point k = (0.5, 0.5, 0.5)", "distance_to_the_next_valence_band_of_its_spin_eV": 0.0, "distance_to_the_valence_top_of_the_other_spin_eV": 0.06}, "ground_state": {"method": "r²SCAN+U+rVV10", "program": "dft", "energy_above_hull_meV_per_atom": 58, "magnetic_order": "ferromagnetic", "kind_of_order_is_decided_in_this_method": false}, "notes_on_the_results": {"notes": ["Electrons, whose edge lies at the zone-boundary point k = (0, 1, 0): 82 mₑ along c, 98 along b and 98 along a, with a harmonic mean of 92. Their density-of-states mass, that of one band with both spins which would hold as many carriers as all their valleys do, is 9.57 mₑ. At the edge's own wavevector, the next band of its spin lies 0.16 eV higher. Among the states within 0.1 eV of the edge, that vertical distance falls to about 0.08 eV. The other spin's edge lies about 1.43 eV higher.", "Holes, whose edge lies at the zone-boundary point k = (0.5, 0.5, 0.5): 4.30 mₑ along c, 65 along b and 66 along a, with a harmonic mean of 11.4. Their density-of-states mass, that of one band with both spins which would hold as many carriers as all their valleys do, is 9.19 mₑ. At the edge's own wavevector, the next band of its spin lies 0.10 eV lower. Among the states within 0.1 eV of the edge, that vertical distance falls to zero. The other spin's edge lies about 0.06 eV lower.", "HSE06 puts the valence top at zone-boundary point k = (0, 1, 0.5), so the holes' masses may differ from these.", "The remaining notes are on the crystal's structure and ground state.", "The magnetic order is undecided, since the lowest states are too close to rank with confidence. The spins lie 7.8 Å or more apart and hardly couple, so they would be paramagnetic at all but the lowest temperatures.", "The gap depends on the order: in r²SCAN+U+rVV10 and on the same k-points, another state, with opposed spins and no net moment, has a gap that is 0.06 eV wider."], "on_the_method": {"known_error": "We have no test on magnets or on bands as narrow as its electrons' and holes', whose masses depend strongly on the functional and the U, and whose real carriers often hop as small polarons."}}, "run_times": {"this_property": ["r²SCAN+U+rVV10 single point with band energies, 4 runs (14 atoms, 96 k-points, spin-polarised): from 17 s (bands at 32 k-points) to 1.9 min (bands at 320 k-points) on 16 vCPUs, summing to 4.1 min.", "BoltzTraP2, band interpolation and Boltzmann transport (14 atoms, 24 bands, 179 irreducible k-points): 5 s on 4 vCPUs (AMD EPYC).", "Together these used 65 vCPU-minutes."]}}